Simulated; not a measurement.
{"material": "amorphous Mo₆₁Ti₂₆Al₁₃", "nominal_atomic_percent": {"Al": 13.0, "Mo": 61.0, "Ti": 26.0}, "how_its_cells_were_made": "The learned potential PET-MAD-S 1.6 cooled 6 melts of about 100 atoms (starting temperature 2200 to 2500 K) at 25 to 230 K/ps, with its pressure corrected to DFT's, to 45% of their starting temperature, and then to 300 K in a few ps. VASP, in r²SCAN at one k-point, without spin, then relaxed each glass's atoms and volume at 0 K. So fast a quench leaves more disorder than a real glass has, and the composition may really crystallise or unmix.", "cell": "Number 6 of 6. One cell's values scatter about the glass's.", "atoms_in_the_cell": {"Al": 14, "Mo": 62, "Ti": 26}, "structure": {"method": "A learned potential's quench, relaxed in r²SCAN by VASP.", "cubic_cell_side_angstrom": 11.798, "positions_angstrom": {"Al": [[10.71, 1.26, 4.08], [2.42, 4.28, 10.83], [7.02, 3.42, 9.28], [9.31, 8.19, 1.47], [9.47, 5.13, 0.04], [11.55, 7.99, 3.03], [2.47, 6.98, 11.05], [4.19, 8.64, 5.96], [11.03, 9.66, 4.79], [1.44, 1.11, 7.62], [5.67, 4.63, 7.31], [4.83, 10.84, 2.05], [5.05, 8.0, 10.65], [3.84, 0.64, 11.69]], "Mo": [[10.49, 4.78, 7.15], [4.89, 4.96, 3.09], [10.44, 10.35, 11.65], [10.61, 2.17, 6.96], [4.51, 3.23, 0.51], [0.76, 10.71, 9.36], [3.58, 10.72, 4.37], [6.27, 8.32, 1.7], [8.16, 3.54, 6.93], [8.67, 10.97, 4.45], [3.06, 5.46, 8.51], [0.43, 8.16, 9.72], [1.72, 8.22, 5.09], [8.79, 2.45, 11.57], [11.1, 1.11, 9.71], [11.68, 3.51, 11.48], [3.55, 5.99, 5.79], [3.45, 1.21, 5.57], [9.35, 3.4, 2.28], [0.86, 2.8, 5.46], [2.75, 3.67, 3.97], [8.63, 1.0, 2.28], [2.15, 4.81, 1.59], [1.0, 11.59, 5.16], [4.76, 9.57, 8.48], [5.21, 7.09, 7.82], [2.08, 2.36, 1.1], [6.22, 1.06, 1.06], [8.61, 1.3, 8.78], [5.59, 10.58, 11.23], [10.17, 7.26, 8.15], [6.16, 1.27, 10.33], [1.49, 0.96, 3.07], [1.7, 1.6, 10.34], [2.45, 10.47, 7.04], [3.48, 8.88, 0.91], [4.25, 2.92, 9.46], [5.46, 3.38, 4.97], [10.63, 6.94, 5.42], [6.81, 9.04, 6.51], [8.39, 0.01, 11.21], [7.68, 10.5, 1.87], [0.04, 6.32, 0.88], [6.18, 9.56, 4.1], [5.15, 5.35, 10.05], [9.24, 9.2, 6.69], [0.98, 3.51, 8.6], [7.81, 9.31, 11.18], [5.23, 11.14, 6.35], [5.95, 6.78, 4.83], [0.65, 8.91, 0.52], [10.11, 5.85, 2.8], [8.1, 0.21, 6.53], [7.51, 5.94, 2.17], [7.85, 5.07, 4.51], [8.22, 2.14, 4.8], [3.23, 3.34, 6.89], [7.27, 6.83, 11.57], [2.6, 8.05, 8.08], [8.34, 5.67, 9.27], [2.16, 7.17, 2.25], [4.16, 1.75, 2.9]], "Ti": [[0.88, 5.64, 4.2], [4.08, 8.03, 3.4], [1.33, 11.38, 0.43], [11.04, 1.32, 0.82], [7.45, 8.08, 8.98], [10.88, 11.48, 7.02], [0.11, 3.49, 2.63], [0.09, 8.97, 7.18], [5.99, 1.83, 7.27], [4.58, 6.1, 0.8], [3.95, 0.36, 8.76], [0.99, 6.09, 7.04], [9.86, 3.54, 9.39], [6.92, 10.95, 8.72], [10.28, 3.94, 4.76], [8.55, 8.1, 4.12], [6.79, 3.14, 2.59], [11.68, 5.57, 9.86], [1.66, 9.9, 2.87], [6.17, 0.59, 3.99], [10.73, 10.75, 2.37], [9.78, 10.09, 9.12], [2.9, 9.88, 10.44], [6.79, 4.15, 0.04], [9.9, 7.68, 10.74], [7.91, 6.51, 6.68]]}}, "density": {"method": "The volume that VASP's r²SCAN gave after the learned potential's quench.", "known_error": "Against 31 measured amorphous metals it was 3% high on average, and its root-mean-square error in a change was 9%.", "g_per_cm3": 7.65}, "resistivity": {"method": "Calculated by the Kubo–Greenwood formula, in r²SCAN without spin, by our plane-wave PAW DFT code, at 500 eV on a shifted 3×3×3 mesh. The formula's delta function is broadened to a half-width of 0.1 eV at 1/e of its height. The conductivity is averaged over the axes. The structure is VASP's relaxed one, with no thermal motion, so the temperature enters only by the Fermi function. Spin–orbit coupling, localisation beyond the cell, and a real sample's impurities, voids and surfaces are left out.", "known_error": "It narrowly missed our bar on 93 measured amorphous metals with under 40% of Mn, Fe and Co. It was about 10% low on average, and the root-mean-square error of the logarithm was 26% (32% among films), against 53% for one constant. By a split made afterwards, the 71 that are based on transition metals give 21% against 28%, with 83% of clearly different pairs in the right order, where our bar is 85%. All ten that measure over 300 µΩ cm came out at 0.4 to 0.7 of that. Only one of the 93 held nitrogen, and none was a boride or phosphide of an early transition metal.", "at_300_k_microohm_cm": 136.0, "at_other_broadenings_microohm_cm": {"0.05 eV": 136.0, "0.2 eV": 132.0, "0.4 eV": 128.0}, "notes_on_the_results": {"cautions": ["Among the checked alloys that were calculated at 100 to 200 µΩ cm, one constant did as well as this method (22%), so a small difference from another such alloy may not be real."]}}, "density_of_states": {"method": "Our sums over the same levels, in r²SCAN without spin, by our plane-wave PAW DFT code, each broadened by exp(−x²/s²) with s = 0.15 eV, and counting both spins.", "known_error": "It wasn't checked against measurements. A measured Sommerfeld coefficient is larger than the bare one, by the electrons' coupling to vibrations and spins.", "at_the_fermi_level_per_ev_and_atom": 0.8}, "run_times": ["r²SCAN ground state and Kubo–Greenwood sums in our DFT code (102 atoms): 204 s on 16 vCPUs (AMD EPYC)."]}